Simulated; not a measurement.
{"formula": "La3IrIn2", "space_group": "Cmmm", "property": "relaxed structure and formation energy", "method": {"name": "r²SCAN", "program": "dft", "known_error": "On alloys and other crystals with few anions or none in our tests, it missed measured formation enthalpies by 0.05 eV per atom and volumes by 1.5% on average. Its competing phases and elements may have used any of our builds. Put on one zero, their energies agreed within 0.13 meV per atom in nine of ten, but about one magnetic run in fifty ended in another state."}, "notes": ["A learned potential took the relaxation's first steps, and DFT finished it. No distortion of lower symmetry was looked for, except any that an order of spins or orbitals brings, so the crystal may be unstable against one.", "The values with spin–orbit coupling rest on a further run, with no atom moved. All the others leave it out.", "The hull is built from a list of measured and predicted phases of these elements, in the same method. Most of those were relaxed by a learned potential and then loosely by DFT, which in a few left the potential's cell as it was.", "In our tests the cohesive energies of 22 transition metals missed by 0.4 eV per atom on average, and a compound carries its elements' errors in proportion.", "The states at the Fermi level are averaged over about 0.1 eV.", "A label such as La1 counts that element's sites, in the structure's order.", "The formation energy is relative to double hcp La, fcc Ir and tetragonal In.", "Our list of phases has no other structure of this formula, so none was compared."], "structure": {"cell": {"a": 5.402, "b": 17.233, "c": 3.963}, "sites": [["La", "2a", 0, 0, 0], ["La", "4j", 0, 0.3704, 0.5], ["Ir", "2b", 0.5, 0, 0], ["In", "4i", 0, 0.1987, 0]], "relaxed_in": "r²SCAN", "before_relaxation": {"source": "a calculated one from the Alexandria database", "space_group": "Cmmm", "cell": {"a": 5.461, "b": 17.244, "c": 3.926}, "sites": [["La", "2a", 0, 0, 0], ["La", "4j", 0, 0.3705, 0.5], ["Ir", "2b", 0.5, 0, 0], ["In", "4i", 0, 0.1981, 0]]}}, "values": {"formation_energy_eV_per_atom": -0.629, "energy_above_hull_meV_per_atom": 97, "cohesive_energy_eV_per_atom": 4.58, "band_gap_eV": 0.0, "states_at_fermi_level_per_eV_per_atom": 0.94, "unenhanced_sommerfeld_coefficient_mJ_per_K2_per_mol_of_atoms": 2.2, "density_g_per_cm3": 7.55, "volume_Å3_per_atom": 30.74, "magnetic_order": "none", "formation_energy_with_spin_orbit_eV_per_atom": -0.619, "band_gap_with_spin_orbit_eV": 0.0, "states_at_fermi_level_with_spin_orbit_per_eV_per_atom": 0.9, "dimensions_of_bonding": 3, "is_polar": false, "nearest_neighbours_Å": {"La–Ir": 2.7, "In–In": 3.23}, "neighbours": {"La1": "2 Ir at 2.70 Å (180° apart), 2 In at 3.42 Å and 10 La (2 at 3.96 and 8 at 4.03 Å)", "La2": "2 Ir at 2.99 Å (83° apart), 6 In (4 at 3.55 and 2 at 3.56 Å) and 6 La (2 at 3.96 and 4 at 4.03 Å)", "Ir": "6 La (2 at 2.70 and 4 at 2.99 Å) [octahedron, uneven bonds, angles 83 to 97°]", "In": "2 In at 3.23 Å and 7 La (1 at 3.42, 4 at 3.55 and 2 at 3.56 Å)"}, "shortest_distances_of_other_pairs_Å": {"Ir–Ir": 3.96}, "lowest_mixture_of_other_formulas": [{"formula": "La11Ir4In9", "space_group": "Cmmm", "share_of_atoms": 0.667, "formation_energy_eV_per_atom": -0.75, "structure_is_from": "Alexandria"}, {"formula": "La5Ir2In", "space_group": "I4/mcm", "share_of_atoms": 0.222, "formation_energy_eV_per_atom": -0.686, "structure_is_by_analogy": true}, {"formula": "LaIn", "space_group": "I4/mmm", "share_of_atoms": 0.111, "formation_energy_eV_per_atom": -0.66, "structure_is_from": "our own calculations"}], "energy_above_that_mixture_meV_per_atom": 97}, "notes_on_the_results": {"notes": ["No lower state came from starting with parallel or opposed spins."]}, "run_times": {"relaxation_and_ground_state": ["The learned potential PET-MAD, first guess at the structure, which DFT may not use (6 atoms): 13 s on 4 vCPUs (Intel Xeon).", "r²SCAN single point, 11 runs: from 8 s (6 atoms, 160 k-points, light settings) to 29 s (12 atoms, 80 k-points, spin-polarised, light settings) on 4 vCPUs (AMD EPYC), summing to 3.5 min.", "r²SCAN single point (12 atoms, 120 k-points, spin-polarised, light settings): 14 s on 16 vCPUs (AMD EPYC).", "r²SCAN relaxation, 2 runs (6 atoms, 4 steps): 6 s (240 k-points) and 12 s (486 k-points) on 16 vCPUs (AMD EPYC).", "r²SCAN single point with band energies (6 atoms, 280 k-points, bands at 214 k-points): 7 s on 16 vCPUs (AMD EPYC).", "r²SCAN single point with density of states (6 atoms, 96 k-points, 768-point k-mesh for the density of states): 18 s on 4 vCPUs (AMD EPYC).", "r²SCAN+SOC single point with density of states (6 atoms, 96 k-points, 768-point k-mesh for the density of states): 21 s on 16 vCPUs (AMD EPYC).", "Together these used 32 vCPU-minutes."]}}